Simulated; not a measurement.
{"formula": "CdSe", "space_group": "F-43m", "property": "vacancy", "of": {"defect": "Se vacancy", "charge": 0}, "method": {"name": "r²SCAN+rVV10 supercell, relaxed in a fixed cell", "program": "dft", "known_error": "In 25 pure metals the vacancy's energy was 0.3 eV from the measured one on average and up to 1.1 eV off, and five vacancies other than O's in compounds with a gap were 0.2 to 1.1 eV too low; no alloy or metallic compound was checked, and of magnetic compounds only two oxides, whose O vacancies were 0.3 and 0.9 eV too high."}, "notes": ["It is in a supercell of 64 atoms that repeats every 12.2 Å.", "In the compound the chemical potential of Se is at most its element's, and wherever it is lower, the vacancy costs less by as much.", "Only the neutral defect was calculated, though in a crystal with a gap a charged one may cost less."], "caution": "The crystal's structure or ground state is in some doubt; see the notes after the results.", "values": {"formation_energy_with_its_atom_put_in_its_element_eV": 3.0, "the_same_with_no_atom_moved_eV": 3.64, "element_as": "trigonal Se (space group P3_121)", "change_of_net_moment_muB": 0.0}, "structure": {"cell": {"a": 6.102}, "sites": [["Cd", "4a", 0, 0, 0], ["Se", "4c", 0.25, 0.25, 0.25]], "relaxed_in": "r²SCAN+rVV10", "starting_structure": "a calculated one from the Materials Project"}, "ground_state": {"method": "r²SCAN+rVV10", "program": "dft", "energy_above_hull_meV_per_atom": 0, "magnetic_order": "none"}, "notes_on_the_results": {"notes": ["Relaxing moves the nearest atoms: 4 Cd by between 0.67 Å inwards and 0.53 Å outwards. The distances that shorten by 0.4 Å or more, to under 3.6 Å, are 3 Cd–Cd from 4.31 to 3.11 Å.", "The crystal's gap in r²SCAN+rVV10 is 1.02 eV, and the vacancy leaves no level deep in it, and no free electrons or holes. Its filled levels lie in the valence band or near it, so any electrons that it frees have gone there.", "A learned potential (PET-OMat) gave DFT its first guess. It also pushed the atoms around this vacancy to look for other minima, and the lowest that it reached in that way led DFT to the form that counts. Such a search can miss a still lower one. Also relaxed: the same site from its first guess, 0.10 eV higher (its largest move is Cd's 0.54 Å and its tightest new contact is Cd–Cd at 3.43 Å).", "The remaining notes are on the crystal's structure and ground state.", "At its size, the gap in r²SCAN+rVV10 is typically 20 to 40% too narrow, by our tests, and can be under half the real one."]}, "run_times": {"this_property": ["The learned potential PET-OMat, relaxations of a supercell with a vacancy (63 atoms, 1 defect position): 31 s on 16 vCPUs (AMD EPYC).", "r²SCAN+rVV10 relaxation in a fixed cell, 4 runs (4 k-points): from 92 s (63 atoms, 3 steps) to 3.1 min (63 atoms, 5 steps) on 16 vCPUs (AMD EPYC), summing to 9.2 min.", "r²SCAN+rVV10 single point, 8 runs (63 atoms): from 50 s to 3.3 min (both of those: 3×3×3 k-mesh) on 16 vCPUs, summing to 13 min.", "r²SCAN+rVV10 single point, 3 runs: from 1 s (2 atoms, 128 k-points) to 74 s (63 atoms, 4 k-points) on 4 vCPUs (AMD EPYC), summing to 77 s.", "Together these used 6.2 vCPU-hours.", "Its runs, timed or not, include those on the perfect crystal, but not any shared ones behind its element's energy."]}}